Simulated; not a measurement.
{"series": "Al(C2H5)F* → Al(C2H5)* + F*, on the clean faces of conductors", "what_changes": "the face", "about": "These values are gathered from the members' own records, and the series may have further members that aren't given here. A pair of members is compared in the methods that have both. The methods disagree on it if two put it in opposite orders, each by more than any stated margin, and it's otherwise too close to tell if one is within that margin. Signs are counted likewise. A percentage is null where the mean size is within the margin. Agreement between methods doesn't show that they're right.", "quantities": [{"quantity": "the reaction's energy, in eV", "methods_and_checks": ["Plane-wave PAW DFT. rev-vdW-DF2 made the structures and vibrations, from starts that learned potentials proposed, and r²SCAN+rVV10, optB88-vdW and RPBE are single points on those structures. optB88-vdW is close kin to rev-vdW-DF2, so their agreement shows little, and RPBE has no dispersion, so it binds large fragments too weakly. A star marks what is adsorbed. Each fragment is alone in its cell on a clean face, where a film that grows is crowded and rough. Energies are electronic, with no zero-point energy unless they say so. Against 9 binding energies of H, O and small molecules on Ru, Rh and Ir, derived from measurements, the mean absolute error was 0.33 eV (29% of the mean size) in rev-vdW-DF2, 0.49 (43%) in r²SCAN+rVV10, 0.33 (29%) in optB88-vdW and 0.29 (25%) in RPBE. In rev-vdW-DF2, all of them were too strong. RPBE's error is mostly that of NH₃ and two alkanes, which it binds too weakly or not at all. In rev-vdW-DF2, 7 differences between them of over 0.2 eV (0.61 on average) were 25% off, and 100% had the right sign. So rev-vdW-DF2 missed our pass mark (0.2 eV and 25%, with differences under 50% off and 85% right in sign). Trends between faces are barely tested. No measured case had a halogen, a precursor or a large ligand, or was on Mo or a compound. In all 26 whole reactions that were checked against tabulated enthalpies (of metal halides, carbonyls and RuO₄), all four methods put the way from the gaseous precursor to the film too far uphill, by a mean 1.6 to 1.9 eV a molecule (47% to 57% of the mean size). Their spread doesn't show this error, and how it's shared among the steps is unknown."], "members": [{"member": "Al₃Ta(110)", "rev-vdW-DF2": 0.66, "r²SCAN+rVV10": 0.75, "optB88-vdW": 0.67, "RPBE": 0.6}, {"member": "Al₃Ti(110)", "rev-vdW-DF2": 0.45, "r²SCAN+rVV10": 0.48, "optB88-vdW": 0.47, "RPBE": 0.38}, {"member": "CoAl(110)", "rev-vdW-DF2": 0.56, "r²SCAN+rVV10": 0.42, "optB88-vdW": 0.59, "RPBE": 0.54}, {"member": "D0₂₃-ZrAl₃(110)", "rev-vdW-DF2": 0.15, "r²SCAN+rVV10": 0.09, "optB88-vdW": 0.2, "RPBE": 0.09}, {"member": "IrAl(110)", "rev-vdW-DF2": 0.87, "r²SCAN+rVV10": 0.95, "optB88-vdW": 0.85, "RPBE": 0.69}, {"member": "NiAl(100)", "rev-vdW-DF2": -0.38, "r²SCAN+rVV10": -0.36, "optB88-vdW": -0.4, "RPBE": -0.53}, {"member": "NiAl(110)", "rev-vdW-DF2": 0.81, "r²SCAN+rVV10": 0.9, "optB88-vdW": 0.8, "RPBE": 0.66}, {"member": "Ni₂Al₃(10-11)", "rev-vdW-DF2": -0.28, "r²SCAN+rVV10": -0.26, "optB88-vdW": -0.29, "RPBE": -0.35}, {"member": "RhAl(110)", "rev-vdW-DF2": 0.72, "r²SCAN+rVV10": 0.74, "optB88-vdW": 0.72, "RPBE": 0.57}, {"member": "RuAl(100)", "rev-vdW-DF2": 0.61, "r²SCAN+rVV10": 0.89, "optB88-vdW": 0.65, "RPBE": 0.56}, {"member": "RuAl(110)", "rev-vdW-DF2": 0.55, "r²SCAN+rVV10": 0.67, "optB88-vdW": 0.5, "RPBE": 0.46}, {"member": "γ-TiAl(110)", "rev-vdW-DF2": 0.31, "r²SCAN+rVV10": 0.37, "optB88-vdW": 0.33, "RPBE": 0.31}], "agreement": {"margin": 0.05, "all methods but RPBE": {"on_each_member's_sign": {"agree": 12, "disagree": 0}, "on_each_pair's_order": {"agree": 56, "disagree": 3, "too_close_to_tell": 7}}, "all methods": {"on_each_member's_sign": {"agree": 12, "disagree": 0}, "on_each_pair's_order": {"agree": 55, "disagree": 3, "too_close_to_tell": 8}}, "r²SCAN+rVV10 against rev-vdW-DF2": {"on_each_member's_sign": {"agree": 12, "disagree": 0}, "on_each_pair's_order": {"agree": 57, "disagree": 2, "too_close_to_tell": 7}, "mean_difference": 0.0508, "mean_absolute_difference_as_percent_of_the_mean_size": 15.9, "mean_absolute_difference_in_changes_between_members_as_percent_of_their_mean_size": 24.5}, "optB88-vdW against rev-vdW-DF2": {"on_each_member's_sign": {"agree": 12, "disagree": 0}, "on_each_pair's_order": {"agree": 60, "disagree": 0, "too_close_to_tell": 6}, "mean_difference": 0.005, "mean_absolute_difference_as_percent_of_the_mean_size": 4.4, "mean_absolute_difference_in_changes_between_members_as_percent_of_their_mean_size": 7.5}, "RPBE against rev-vdW-DF2": {"on_each_member's_sign": {"agree": 12, "disagree": 0}, "on_each_pair's_order": {"agree": 59, "disagree": 0, "too_close_to_tell": 7}, "mean_difference": -0.0875, "mean_absolute_difference_as_percent_of_the_mean_size": 16.5, "mean_absolute_difference_in_changes_between_members_as_percent_of_their_mean_size": 14.7}}}, {"quantity": "the barrier, as the rise from the reactants to the highest of them, the top and the products, in eV", "methods_and_checks": ["Plane-wave PAW DFT. rev-vdW-DF2 made the structures and vibrations, from starts that learned potentials proposed, and r²SCAN+rVV10, optB88-vdW and RPBE are single points on those structures. optB88-vdW is close kin to rev-vdW-DF2, so their agreement shows little, and RPBE has no dispersion, so it binds large fragments too weakly. A star marks what is adsorbed. Each fragment is alone in its cell on a clean face, where a film that grows is crowded and rough. Energies are electronic, with no zero-point energy unless they say so. Against 15 barriers of small molecules on Ru, Rh, Ir and NiAl, derived from measurements (three are those of functionals that match molecular beams, one of them RPBE), the mean absolute error was 0.41 eV (46% of the mean size) in rev-vdW-DF2, 0.50 (55%) in r²SCAN+rVV10, 0.35 (39%) in optB88-vdW and 0.16 (18%) in RPBE. On average rev-vdW-DF2 put the 7 from the gas 0.56 eV (77%) too low, the 5 splittings on the surface 0.29 eV (31%) too low and the 3 recombinations 0.28 eV (22%) too high. In rev-vdW-DF2, 29 differences between them of over 0.2 eV (0.87 on average) were 58% off, and 86% had the right sign. So rev-vdW-DF2 missed our pass mark (0.2 eV and 25%, with differences under 50% off and 85% right in sign). RPBE met it. Trends between faces are barely tested. No measured case had a halogen, a precursor or a large ligand, or was on Mo or a silicide. In all 26 whole reactions that were checked against tabulated enthalpies (of metal halides, carbonyls and RuO₄), all four methods put the way from the gaseous precursor to the film too far uphill, by a mean 1.6 to 1.9 eV a molecule (47% to 57% of the mean size). Their spread doesn't show this error, and how it's shared among the steps is unknown."], "members": [{"member": "Al₃Ta(110)", "rev-vdW-DF2": 0.66, "r²SCAN+rVV10": 0.75, "optB88-vdW": 0.67, "RPBE": 0.6}, {"member": "Al₃Ti(110)", "rev-vdW-DF2": 0.51, "r²SCAN+rVV10": 0.6, "optB88-vdW": 0.52, "RPBE": 0.48}, {"member": "CoAl(110)", "rev-vdW-DF2": 0.62, "r²SCAN+rVV10": 0.54, "optB88-vdW": 0.63, "RPBE": 0.59}, {"member": "D0₂₃-ZrAl₃(110)", "rev-vdW-DF2": 0.44, "r²SCAN+rVV10": 0.49, "optB88-vdW": 0.47, "RPBE": 0.34}, {"member": "IrAl(110)", "rev-vdW-DF2": 0.9, "r²SCAN+rVV10": 1.04, "optB88-vdW": 0.87, "RPBE": 0.78}, {"member": "NiAl(100)", "rev-vdW-DF2": 0.38, "r²SCAN+rVV10": 0.49, "optB88-vdW": 0.35, "RPBE": 0.32}, {"member": "NiAl(110)", "rev-vdW-DF2": 0.81, "r²SCAN+rVV10": 0.9, "optB88-vdW": 0.8, "RPBE": 0.66}, {"member": "Ni₂Al₃(10-11)", "rev-vdW-DF2": 0.16, "r²SCAN+rVV10": 0.23, "optB88-vdW": 0.13, "RPBE": 0.11}, {"member": "RhAl(110)", "rev-vdW-DF2": 0.78, "r²SCAN+rVV10": 0.9, "optB88-vdW": 0.76, "RPBE": 0.67}, {"member": "RuAl(100)", "rev-vdW-DF2": 0.81, "r²SCAN+rVV10": 1.11, "optB88-vdW": 0.81, "RPBE": 0.88}, {"member": "RuAl(110)", "rev-vdW-DF2": 0.55, "r²SCAN+rVV10": 0.67, "optB88-vdW": 0.5, "RPBE": 0.46}, {"member": "γ-TiAl(110)", "rev-vdW-DF2": 0.42, "r²SCAN+rVV10": 0.52, "optB88-vdW": 0.41, "RPBE": 0.31}], "agreement": {"margin": 0.05, "all methods but RPBE": {"on_each_member's_sign": {"agree": 12, "disagree": 0}, "on_each_pair's_order": {"agree": 50, "disagree": 3, "too_close_to_tell": 13}}, "all methods": {"on_each_member's_sign": {"agree": 12, "disagree": 0}, "on_each_pair's_order": {"agree": 50, "disagree": 3, "too_close_to_tell": 13}}, "r²SCAN+rVV10 against rev-vdW-DF2": {"on_each_member's_sign": {"agree": 12, "disagree": 0}, "on_each_pair's_order": {"agree": 52, "disagree": 3, "too_close_to_tell": 11}, "mean_difference": 0.1, "mean_absolute_difference_as_percent_of_the_mean_size": 19.3, "mean_absolute_difference_in_changes_between_members_as_percent_of_their_mean_size": 32.8}, "optB88-vdW against rev-vdW-DF2": {"on_each_member's_sign": {"agree": 12, "disagree": 0}, "on_each_pair's_order": {"agree": 57, "disagree": 0, "too_close_to_tell": 9}, "mean_difference": -0.01, "mean_absolute_difference_as_percent_of_the_mean_size": 3.4, "mean_absolute_difference_in_changes_between_members_as_percent_of_their_mean_size": 10.5}, "RPBE against rev-vdW-DF2": {"on_each_member's_sign": {"agree": 12, "disagree": 0}, "on_each_pair's_order": {"agree": 57, "disagree": 1, "too_close_to_tell": 8}, "mean_difference": -0.07, "mean_absolute_difference_as_percent_of_the_mean_size": 13.9, "mean_absolute_difference_in_changes_between_members_as_percent_of_their_mean_size": 25.0}}}]}